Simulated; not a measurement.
{"material": "amorphous Zr₉₀Al₁₀ oxynitride with 25% N", "nominal_atomic_percent": {"Al": 3.66, "N": 15.85, "O": 47.56, "Zr": 32.93}, "how_its_cells_were_made": "The learned potential PET-MAD-S 1.6 cooled 6 melts of about 99 atoms (starting temperature 3800 to 4100 K) at 84 to 760 K/ps, with its pressure corrected to DFT's, to 45% of their starting temperature, and then to 300 K in a few ps. VASP, in r²SCAN+rVV10 without spin, then relaxed each glass's atoms and volume at 0 K. Springs kept the hot anions from pairing. So fast a quench leaves more disorder than a real glass has, and the composition may really crystallise or unmix.", "cell": "Number 1 of 6. One cell's values scatter about the glass's.", "atoms_in_the_cell": {"Al": 4, "N": 16, "O": 48, "Zr": 33}, "structure": {"method": "A learned potential's quench, last relaxed in r²SCAN+rVV10 by our DFT code.", "cubic_cell_side_angstrom": 10.814, "positions_angstrom": {"Al": [[2.02, 9.85, 6.48], [8.52, 0.43, 9.22], [1.57, 7.52, 8.75], [10.08, 9.82, 7.49]], "N": [[1.92, 9.93, 2.13], [3.72, 7.65, 3.99], [1.15, 6.38, 4.96], [5.03, 7.45, 6.55], [3.58, 0.01, 6.72], [5.48, 1.49, 1.49], [3.33, 4.56, 5.32], [9.87, 1.04, 10.32], [5.91, 8.19, 9.21], [5.79, 5.92, 4.42], [2.33, 3.07, 7.82], [4.86, 2.37, 4.22], [5.52, 6.67, 1.06], [8.03, 6.55, 6.39], [5.31, 4.77, 7.71], [9.77, 1.1, 4.74]], "O": [[1.36, 9.43, 4.88], [7.51, 10.28, 0.13], [0.04, 3.5, 9.63], [0.52, 4.35, 1.62], [7.24, 3.64, 4.78], [1.67, 8.82, 10.04], [6.04, 4.12, 2.14], [9.73, 9.77, 3.19], [8.44, 2.34, 1.74], [6.18, 9.78, 6.19], [9.58, 4.39, 4.95], [8.2, 3.67, 7.97], [0.15, 8.18, 7.74], [8.63, 5.5, 2.55], [3.09, 6.7, 9.67], [4.57, 9.73, 0.99], [4.6, 2.21, 9.78], [2.9, 4.29, 10.59], [8.07, 6.44, 9.24], [1.79, 0.92, 9.71], [9.37, 9.18, 6.01], [4.87, 10.21, 3.97], [5.26, 2.22, 7.08], [0.03, 1.14, 1.89], [6.95, 1.19, 9.18], [8.87, 9.52, 8.79], [0.47, 6.27, 9.82], [2.68, 8.4, 7.34], [3.36, 4.51, 2.28], [8.07, 7.33, 0.91], [1.05, 3.6, 4.31], [10.69, 2.84, 6.84], [0.37, 6.97, 2.18], [7.46, 0.27, 2.92], [7.48, 8.38, 3.74], [6.08, 4.19, 10.38], [8.84, 4.39, 0.01], [9.28, 0.85, 7.64], [2.42, 1.07, 4.1], [4.3, 10.43, 9.28], [9.94, 9.29, 0.78], [2.89, 7.1, 1.53], [7.22, 1.22, 5.33], [9.59, 6.96, 4.2], [0.81, 10.75, 7.38], [3.02, 2.06, 1.8], [10.53, 5.46, 7.26], [2.18, 5.86, 7.53]], "Zr": [[5.65, 0.34, 10.64], [0.58, 0.33, 3.74], [3.77, 0.23, 2.47], [3.37, 4.69, 8.66], [7.83, 5.67, 4.52], [9.24, 7.88, 2.41], [1.65, 5.76, 0.54], [3.17, 6.61, 5.79], [3.35, 1.32, 8.38], [2.88, 3.05, 3.68], [1.86, 8.13, 3.22], [4.7, 9.17, 7.65], [10.13, 2.91, 0.68], [4.32, 7.9, 0.04], [6.39, 3.13, 8.68], [5.26, 4.0, 5.62], [5.15, 0.75, 5.56], [5.67, 8.28, 4.71], [0.25, 1.76, 8.54], [0.93, 10.28, 0.25], [8.91, 2.54, 5.88], [7.81, 8.35, 10.02], [10.11, 7.16, 6.16], [6.5, 6.51, 7.71], [4.54, 6.04, 2.74], [10.78, 5.23, 3.52], [4.49, 3.27, 0.86], [7.26, 5.33, 0.93], [6.76, 2.23, 3.08], [9.6, 5.03, 8.97], [1.2, 4.29, 6.33], [8.31, 10.36, 4.73], [8.94, 0.23, 1.53]]}}, "density": {"method": "The volume that VASP's r²SCAN+rVV10 gave after the learned potential's quench.", "known_error": "It was 4% from the measured density (root mean square) in 45 oxide glasses and dense films.", "g_per_cm3": 5.4}, "thermal_conductivity": {"method": "Calculated by the harmonic theory of Allen and Feldman, in r²SCAN+rVV10 without spin, by our plane-wave PAW DFT code. That relaxed the cell's atoms again at its volume, to 0.003 eV/Å, and found its force constants by perturbation theory, at 500 eV and Γ. They were interpolated to 4×4×4 wavevectors, with the long-ranged forces of the Born charges. A mode's diffusivity sums its couplings to the others by the heat flux, and we gave that sum's delta function a Gaussian's standard deviation of 1.2 meV, which is four spacings of the lower half of the modes. The modes have Bose–Einstein statistics, and the structure is frozen at every temperature. Anharmonicity, the long free paths of sound waves, any electrons' heat and a film's interfaces are left out.", "known_error": "It usually reads low, and it failed its check on films. For about 55 bulk oxide glasses at room temperature, it gave a median 0.8 of the measured value, and 0.65 to 1.1 for eight in ten. About a quarter of those were measured as diffusivities, which we multiplied by our own heat capacities. For 19 oxide and nitride films the median was 0.8 too, but that range was 0.5 to 1.6, and it predicted the changes between one laboratory's films no better than assuming none. In–Zn and In–Ga–Zn oxides read 0.45 to 0.75, and no oxide of Hf or Zr could be checked. Other temperatures are nearly unchecked, and the cold values can be much lower still, as Si₃N₄'s was at 100 K.", "at_300_k_w_per_m_k": 1.04, "along_x_y_and_z_at_300_k_w_per_m_k": [1.01, 1.07, 1.04], "by_temperature_w_per_m_k": {"100 K": 0.498, "150 K": 0.711, "200 K": 0.861, "250 K": 0.965, "300 K": 1.04, "400 K": 1.13, "500 K": 1.18, "600 K": 1.21}}, "dielectric_response": {"method": "Perturbation theory in r²SCAN+rVV10 by our DFT code, on a shifted 2×2×2 mesh, with the ions' part from the harmonic modes at Γ. One soft mode can dominate that part in a cell.", "known_error": "These weren't themselves checked against measurements. In 356 oxide cells both constants were a median 2% above those of a method in VASP, whose static constant erred by about 25% against measured oxides. That one was 1.6 to 1.8 times too high for five of nine films with much La or Zr, and only 0.4 to 0.6 of the four highest measured constants, those of Nb₂O₅, SrTa₂O₆, LaLuO₃ and a bismuth borate.", "electronic_dielectric_constant": 5.47, "static_dielectric_constant": 26.8, "mean_born_charges_e": {"Al": 3.17, "N": -3.34, "O": -2.64, "Zr": 5.08}}, "notes_on_the_results": {"remarks": ["2 of the 6 melts showed Bragg peaks at first, and ended amorphous only when cooled again, faster."]}, "run_times": ["r²SCAN+rVV10 relaxation, perturbation theory with a field and Allen–Feldman sums in our DFT code (101 atoms): 504 s on 16 vCPUs (AMD EPYC)."]}